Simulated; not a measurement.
{"formula": "Pr2Te4O11", "space_group": "C2/c", "property": "band gap under pressure", "method": {"name": "r²SCAN, from cells of slightly less and more volume with the shape and atoms relaxed, at 0 K", "program": "our DFT code", "known_error": "In our tests of r²SCAN on nine mostly stiff crystals without moments, the gap's dE/d ln V was on average 1.0 eV from the measured one and its dE/dP 7 meV per GPa, though a soft crystal's error per GPa can be many times that; none of those tests used our PAW files with 4f in the core."}, "notes": ["With 4f held in the core, the band edges are those of the other electrons, and the real crystal may have a 4f level between them.", "The slopes leave out spin–orbit coupling, which can change them.", "The remaining notes are on the crystal's structure and ground state.", "Pr is calculated as trivalent, with its 4f electrons held in the core, so their moment and levels are left out. Its PAW file is pslibrary's, regenerated with an added f projector that was set by agreement with VASP.", "Pr's filled 4f level can really lie above the anions' bands, and narrow the gap greatly.", "The gap in r²SCAN is usually too narrow, unless a real 4f level lies inside it.", "The ground state's values with spin–orbit coupling are our DFT code's without it, plus the changes that VASP finds in r²SCAN, since our DFT code can't add it with our PAW files that hold 4f electrons in the core."], "caution": "Some of these results are doubtful; see the notes after them.", "structure": {"cell": {"a": 12.756, "b": 5.283, "c": 16.475, "beta": 105.44}, "sites": [["Pr", "8f", 0.1178, 0.2449, 0.0375], ["Te", "8f", 0.1184, 0.2261, 0.7011], ["Te", "8f", 0.1319, 0.2205, 0.3727], ["O", "4e", 0, 0.6522, 0.25], ["O", "8f", 0.0255, 0.0953, 0.6008], ["O", "8f", 0.0734, 0.3765, 0.4531], ["O", "8f", 0.1456, 0.45, 0.1716], ["O", "8f", 0.2073, 0.0389, 0.9421], ["O", "8f", 0.2515, 0.4312, 0.3727]], "relaxed_in": "r²SCAN", "starting_structure": "a measured one from the Crystallography Open Database"}, "values": {"gap_slope_with_pressure_meV_per_GPa": -25.9, "gap_slope_with_log_volume_eV": 1.24, "least_direct_gap_slope_with_log_volume_eV": null, "hydrostatic_bulk_modulus_GPa": 47.7}, "ground_state": {"method": "r²SCAN", "program": "our DFT code", "energy_above_hull_meV_per_atom": 0, "band_gap_eV": 3.84, "band_gap_with_spin_orbit_eV": 3.81, "magnetic_order_without_4f_moments": "none"}, "notes_on_the_results": {"notes": ["With 2% less and more volume (steps of 0.02 in ln V), and the shape and atoms relaxed, the pressure changes by +1.04 and −0.87 GPa, which is a bulk modulus of 47.7 GPa. Each 1% of volume changes a by 0.19%, b by 0.26% and c by 0.42%, and the angles too.", "The r²SCAN gap changes by −28 meV when squeezed and by +21 meV when stretched, so dE/d ln V is 1.24 eV and dE/dP is −25.9 meV per GPa.", "The least direct gap changes by −39 meV when squeezed and by +14 meV when stretched. Those make no single slope. The squeezed side alone gives a dE/d ln V of 1.94 eV and the stretched side 0.72, and neither counts as a result."]}, "run_times": {"this_property": ["Our DFT code, r²SCAN relaxation in a fixed cell, 9 runs (34 atoms, 98 k-points): from 26 s (3 steps) to 74 s (6 steps) on 16 vCPUs, summing to 7.7 min.", "Our DFT code, r²SCAN single point with band energies, 3 runs (34 atoms, 25 k-points, bands at 35 k-points): 16 to 25 s each on 16 vCPUs (AMD EPYC), summing to 57 s.", "Together these used 2.3 vCPU-hours."]}}